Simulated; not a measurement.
{"formula": "C18H30N4S2", "space_group": "P-1", "property": "Bader charges", "method": {"name": "r²SCAN+rVV10, with Bader's analysis of the density", "program": "our DFT code", "known_error": "In our tests on over 100 crystals, our DFT code's and VASP's mean charges of an element differed by 0.01 e in the median, and by about 0.3 e at most, in perchlorates, where our DFT code's match a calculation with all the electrons."}, "notes": ["Sites are numbered by element in the order of the structure's list, and are given only where an element's atoms differ by 0.05 e or more.", "A Bader charge is not an oxidation state: in a salt it's usually smaller, and in an alloy it also counts how the atoms share the space.", "Our own script averages the atoms' charges, and gives any maximum of the density on a bond between two like atoms of a non-metal or metalloid to those atoms.", "The remaining notes are on the crystal's structure and ground state.", "In a crystal of molecules, the gap in r²SCAN+rVV10 was typically 35 to 45% narrower than by G₀W₀ in our tests."], "structure": {"cell": {"a": 6.224, "b": 9.089, "c": 9.155, "alpha": 82.51, "beta": 75.27, "gamma": 76.26}, "sites": [["C", "2i", 0.0197, 0.2044, 0.1052], ["C", "2i", 0.0414, 0.573, 0.4938], ["C", "2i", 0.2343, 0.7247, 0.8666], ["C", "2i", 0.2714, 0.5514, 0.8961], ["C", "2i", 0.2596, 0.8426, 0.5903], ["C", "2i", 0.3389, 0.7871, 0.9738], ["C", "2i", 0.3503, 0.7616, 0.7055], ["C", "2i", 0.374, 0.2436, 0.4918], ["C", "2i", 0.42, 0.9039, 0.313], ["H", "2i", 0.0204, 0.6129, 0.6047], ["H", "2i", 0.0481, 0.0808, 0.1249], ["H", "2i", 0.1023, 0.2468, 0.1783], ["H", "2i", 0.1026, 0.2317, -0.0124], ["H", "2i", 0.0889, 0.8991, 0.5841], ["H", "2i", 0.2197, 0.5579, 0.4334], ["H", "2i", 0.1992, 0.5202, 1.0149], ["H", "2i", 0.1911, 0.5036, 0.8256], ["H", "2i", 0.2593, 0.7567, 0.0913], ["H", "2i", 0.3118, 0.9109, 0.9575], ["H", "2i", 0.2525, 0.9024, 0.2978], ["H", "2i", 0.4528, 0.5004, 0.8701], ["H", "2i", 0.4515, 0.1643, 0.7709], ["H", "2i", 0.4442, 1.0204, 0.2967], ["H", "2i", 0.5212, 0.74, 0.9544], ["N", "2i", 0.4191, 0.291, 0.347], ["N", "2i", 0.4367, 0.8371, 0.4634], ["S", "2i", 0.107, 0.2762, 0.618]], "relaxed_in": "r²SCAN+rVV10", "starting_structure": "a measured one from the Crystallography Open Database"}, "values": {"mean_charges_e": {"C": 0.22, "H": 0.03, "N": -1.28, "S": 0.09}, "charges_of_unlike_sites_e": {"C1": -0.03, "C2": -0.07, "C3": 0.12, "C4": -0.02, "C5": 0.32, "C6": -0.02, "C7": 0.45, "C8": 0.93, "C9": 0.33, "H1": 0.08, "H2": 0.0, "H3": 0.02, "H4": 0.0, "H5": 0.08, "H6": 0.08, "H7": 0.0, "H8": 0.0, "H9": -0.01, "H10": 0.0, "H11": 0.05, "H12": 0.02, "H13": 0.05, "H14": 0.08, "H15": 0.02, "N1": -1.25, "N2": -1.32}, "mean_basin_volumes_Å3": {"C": 8.8, "H": 6.9, "N": 13.6, "S": 27.2}}, "ground_state": {"method": "r²SCAN+rVV10", "program": "our DFT code", "energy_above_hull_meV_per_atom": 133, "magnetic_order": "none"}, "notes_on_the_results": {"notes": ["The basins leave out 3% of the cell, where the density is under 0.001 electrons per bohr³.", "The remaining notes are on the crystal's structure and ground state.", "Its volume ends 8% smaller than in the measured structure from which it began. The calculation leaves out thermal and zero-point expansion."]}, "run_times": {"this_property": ["Our DFT code, r²SCAN+rVV10 single point with Bader charges (54 atoms, 90 k-points): 22 s on 16 vCPUs (AMD EPYC)."]}}